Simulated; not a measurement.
{"formula": "Ti5NiRu4", "space_group": "P4/mmm", "property": "Mössbauer parameters", "of": {"nucleus": "99Ru"}, "method": {"name": "r²SCAN", "program": "dft", "known_error": "In our tests its isomer shifts missed 11 measured ones by 0.06 mm/s on average, of a range of 1.9."}, "notes": ["The parameters are for atoms at rest. Velocities are for the γ ray of 89.4 keV. The coupling is eQVzz, for the excited level's tabulated quadrupole moment Q of +231 mb (Stone, IAEA, INDC(NDS)-0833, 2021). A site's number counts its element's sites in the structure's order.", "The hyperfine field rests on the calculated magnetic order, leaves out its orbital and dipolar parts, which can be as large, and isn't given as a value. In our tests on two oxides, with parallel spins, it was 0.9 and 2.9 times the measured one.", "The isomer shift is against Ru metal, from the density at the nucleus by a straight line that is fitted to the measured shifts of 11 sites. Four of those are complex ions, which we calculated in salts of our own choice. We haven't compared this nucleus's calculated couplings with measured ones.", "The gradients are those of the magnetic state, whose order, uneven filling of the orbitals or slight distortion can give a site a gradient or an asymmetry that the structure's symmetry forbids.", "The remaining notes are on the crystal's structure and ground state.", "r²SCAN can give a metal moments that are too large, or that the real one lacks, and can choose the wrong order."], "structure": {"cell": {"a": 3.067, "c": 15.119}, "sites": [["Ti", "1a", 0, 0, 0], ["Ti", "2g", 0, 0, 0.2024], ["Ti", "2g", 0, 0, 0.4036], ["Ni", "1d", 0.5, 0.5, 0.5], ["Ru", "2h", 0.5, 0.5, 0.1014], ["Ru", "2h", 0.5, 0.5, 0.3046]], "relaxed_in": "r²SCAN", "starting_structure": "a calculated one from the Alexandria database"}, "values": {"sites": {"Ru1": {"isomer_shift_mm_per_s": 0.03, "quadrupole_coupling_mm_per_s": 0.0, "Vzz_1e21_V_per_m2": 0.055, "asymmetry": 0, "Vzz_axis": "along c", "contact_hyperfine_field_T": null}, "Ru2": {"isomer_shift_mm_per_s": 0.06, "quadrupole_coupling_mm_per_s": 0.02, "Vzz_1e21_V_per_m2": 0.31, "asymmetry": 0, "Vzz_axis": "along c", "contact_hyperfine_field_T": null}}, "mean_isomer_shift_mm_per_s": 0.04}, "ground_state": {"method": "r²SCAN", "program": "dft", "energy_above_hull_meV_per_atom": 17, "magnetic_order": "antiferromagnetic"}, "notes_on_the_results": {"notes": ["At Ru1 the calculation gives a contact hyperfine field of size 0.5 T.", "At Ru2 the calculation gives a contact hyperfine field of size 7.5 T.", "By Löwdin's projections, Ru1's d orbitals hold 7.43 electrons, and dxy + dx²−y² − (dxz + dyz)/2 − dz² is −0.01, with z along the axis of Vzz; Ru2's d orbitals hold 7.44 electrons, and dxy + dx²−y² − (dxz + dyz)/2 − dz² is 0.00, with z along the axis of Vzz. These counts move charge from anions to cations, so they compare only between sites with like neighbours, and to about 0.03 electron. A positive imbalance makes Vzz more positive, but uneven p orbitals, which aren't counted, often outweigh it."]}, "run_times": {"this_property": ["r²SCAN single point with electric field gradients, 2 runs (20 atoms, spin-polarised): 38 s (324 k-points) and 65 s (726 k-points) on 16 vCPUs (AMD EPYC).", "r²SCAN single point (20 atoms, 324 k-points, spin-polarised): 51 s on 16 vCPUs (AMD EPYC).", "Together these used 41 vCPU-minutes."]}}